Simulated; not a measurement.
{"property": "core-level binding energies and their shifts (XPS)", "surface": "amorphous SiO₂ with 4.1 Si–CH₃ per nm²", "species": "NO (nitric oxide), after a reaction on the surface. It has become CH3NO (with CH3 from the slab, bonded to the surface's Si). Within the slab 1 Si–C bond opened.", "structure_from": "r²SCAN+rVV10 in our DFT code relaxed it, after a search with a learned potential. That search was for the whole adsorbate and met this product on the way, so other products may lie lower, and the barrier to it wasn't calculated. In that functional it lies at -0.96 eV from the clean slab and the free adsorbate.", "series": ["Core levels of the products of the adsorption of light diatomic gases on amorphous SiO₂ with 4.1 Si–CH₃ per nm², changing the molecule", "Core levels of the products of the adsorption of NO on the metals, nitrides and oxides that meet in selective deposition, changing the surface", "Core levels of the products of the adsorption of NO on amorphous SiO₂, changing how the surface is ended"], "slab": "The slab was cut from a glass that the learned potential PET-MAD-S 1.6 quenched from the melt, and that r²SCAN+rVV10 relaxed to zero stress. Its lower part is held, and the cut bonds there are capped with H or OH. That potential chose which silanols to condense, and annealed the top, and r²SCAN+rVV10 then chose among several forms. CH₃ took the place of every silanol's OH, and one Si bears two. Here its cell has 55 O, 29 Si, 24 H, 6 C and N in all, on 1.45 nm², which makes 0.69 of the added species per nm². This is one patch of 1.5 nm² of one glass, whose sites differ from each other and from other patches'. It has strained small rings, and hollows about 5 Å deep. Its CH₃ are crowded, so taking one off can also release strain.", "definition": "A binding energy is the energy that takes one electron out of that atom's core shell, with the other electrons relaxed and the nuclei held, as in the main line of an X-ray photoelectron spectrum (XPS). It counts from the clean face's vacuum level, with the substrate's own lines held where they are on the clean face, as spectra are aligned in practice. A measured spectrum counts from the sample's Fermi level, and so lies several eV lower, so it's the distances between the lines here, the substrate's included, that compare with one. A shift is this line less the other, so that a positive one is a higher binding energy. Its initial-state part is the change in the depth of the shell's Kohn–Sham level without a hole, and its final-state part is the rest, which is negative where the hole is better screened. Satellites, multiplets and vibrations are left out.", "method": "Plane-wave PAW DFT in VASP 6.6.1, in r²SCAN, HSE06 and PBEsol, all on that one structure, with a cutoff of 450 eV, real-space projectors, Gaussian smearing of 0.05 eV, the Γ point, and the Coulomb kernel cut off across the vacuum. The PAW files are O, Si_GW, H, C and N_GW. Each energy is the difference of two self-consistent total energies, with and without the hole (ΔSCF). The hole is spherical and has no spin, and the rest of the core is frozen. The runs are spin-polarised, with the total moment held at 1 μB. The electron leaves the slab. Our own classical correction turns the thin slab, with a hole in every cell, into a thick solid with one hole. It treats the hole as a charge in a layered dielectric (after Komsa and Pasquarello, Phys. Rev. Lett. 110, 095505, 2013), whose permittivity is the slab's own answer to a field in r²SCAN. With a hole the bands' fillings are held, with few or no empty bands, so VASP's warnings of too few bands and of their order are expected. The energy is minimised until a step gains under 3 meV, or for at most 21 steps (twice, if those still gain over 30), in PBEsol from the ground state's orbitals, and then in each other functional from the last one's. That aims at the state which grows out of the ground state, though where the hole pulls an empty level down, electrons can drift into it. Charges are Bader's, from critic2, and count the hole's own. They're only a rough guide to a shift, since a hole makes its atom's basin swell, and the border between two atoms of one element moves easily. So a species' gain of Bader electrons overstates what the hole draws from the slab, most of all where its atom is bonded to the surface. A bond here is a distance within about 0.4 Å of the sum of two covalent radii.", "scale": "The calculation gives only differences, so each functional is made to match one measured line of each element, which no shift depends on: O 1s at 539.9 eV in H2O gas (as given by Ozaki et al., 2016); N 1s at 405.52 eV in NH3 gas (as given by Jana and Herbert, 2023); Si 2p3/2 at 107.1 eV in SiH4 gas (our estimate from the 107.3 eV that Ozaki et al., 2016 give for Si 2p, which we take for the doublet's centre); C 1s at 290.84 eV in CH4 gas (as given by Wang and Chong, 2025).", "known_errors": "Our lab check was on OH, water and small molecules on oxides, half of them on TiO₂. r²SCAN missed 14 measured shifts between two lines of one element in one sample by 0.30 eV on average, or 11% of their mean size (HSE06 by 0.31 eV and PBEsol by 0.29 eV), and by 1.1 at most, and had the right sign in 14 of the 14 of 0.2 eV or more. It missed 4 distances between lines of unlike elements by 0.34 eV on average, or 0.16% (HSE06 by 0.26 eV and PBEsol by 0.53 eV), and by 0.5 at most. That met our own marks. It had no case like this one, with such a species on this sort of substrate, so these values' errors may be larger. On the molecules by which we chose the PAW files, r²SCAN's shifts differed on average from those of all-electron PySCF, whose whole core relaxes, by 0.03 eV for O (2%; 8 molecules; 0.05 eV in the final-state part alone), 0.04 eV for N (1%; 8 molecules; 0.02 eV in the final-state part alone), 0.18 eV for Si (7%; 6 molecules; 0.11 eV in the final-state part alone) and 0.05 eV for C (1%; 10 molecules; 0.03 eV in the final-state part alone). In tests on a few insulators and semiconductors, a line moved by 0.03 eV on average and 0.16 at most with the holes twice as far apart, at the same coverage (21 holes, in PBEsol); by 0.03 eV on average and 0.10 at most with a thicker slab (9 holes, in PBEsol); by 0.01 eV on average and 0.08 at most with a finer k-mesh (15 holes, in PBEsol); by 0.03 eV on average and 0.13 at most with a cutoff of 600 eV and exact projectors (9 holes, in r²SCAN). Between our thin slabs of one compound, the distance of the substrate's own lines from each other varies by up to about 0.4 eV (0.7 in SrTiO₃). No shift of a surface species from a free molecule was checked against measurements, and such a one also has the error of the face's vacuum level. The lines are for this coverage, and include the field of the species in the other cells. In three PBEsol tests outside metals, a quarter of the coverage moved a line by 0.14 to 0.37 eV, or 14 to 27% of the species' change to the vacuum level. A line also depends on its structure: bonds 0.02 Å shorter moved one molecule's Hf 4f by 0.22 eV.", "substrate": {"about": "Its own lines are of a hole on one atom near the clean slab's middle, which is only 5 Å under its outermost atoms, moved by their initial-state shifts to the mean of that element's atoms there.", "binding_energy_eV": {"Si 2p3/2": {"r²SCAN": 108.09, "HSE06": 108.1, "PBEsol": 107.83}, "O 1s": {"r²SCAN": 537.34, "HSE06": 537.28, "PBEsol": 537.31}}, "standard_deviation_of_those_atoms'_levels_in_r²SCAN_eV": {"Si": 0.22, "O": 0.18}, "electronic_permittivity_in_the_slab's_middle_in_r²SCAN": 2.3, "change_of_the_vacuum_level_from_the_clean_face's_in_r²SCAN_eV": -0.05}, "lines": [{"line": "O 1s", "atom": "O1", "which_is": "O in NO, bonded to N, and to Si of the surface", "atoms_like_it_with_itself": 1, "bond_lengths_ang": {"N": [1.39], "surface Si": [1.67]}, "height_over_the_clean_face's_outermost_heavy_atom_ang": -0.4, "binding_energy_eV": {"r²SCAN": 538.28, "HSE06": 538.29, "PBEsol": 538.36}, "shifts": [{"from": "the substrate's own line", "eV": {"r²SCAN": 0.95, "HSE06": 1.01, "PBEsol": 1.05}, "initial-state_part_in_r²SCAN_eV": 1.04, "final-state_part_in_r²SCAN_eV": -0.09}, {"from": "free H2O's O bonded to 2 H", "eV": {"r²SCAN": -1.62, "HSE06": -1.61, "PBEsol": -1.54}, "initial-state_part_in_r²SCAN_eV": 1.12, "final-state_part_in_r²SCAN_eV": -2.74}], "in_r²SCAN": {"bader_charge_without_and_with_the_hole_e": [-0.98, -0.57], "moment_without_and_with_the_hole_muB": [0.12, 0.04], "correction_for_the_hole's_images_already_included_eV": 2.31}}, {"line": "N 1s", "atom": "N2", "which_is": "N in NO, bonded to O, and to C of the surface", "atoms_like_it_with_itself": 1, "bond_lengths_ang": {"O": [1.39], "surface C": [1.44]}, "height_over_the_clean_face's_outermost_heavy_atom_ang": -0.7, "doubt": "Its energy was slow to settle, probably as electrons drifted into a level that the hole pulls down. So every functional's value may include some or all of that transfer, and a measured line may be split, or lie higher. The atom has a moment, so its measured line is split by the hole's spin, and this is only about the mean of those parts.", "binding_energy_eV": {"HSE06": 406.19, "PBEsol": 405.7}, "shifts": [{"from": "free NH3's N bonded to 3 H", "eV": {"HSE06": 0.67, "PBEsol": 0.18}, "initial-state_part_in_r²SCAN_eV": 2.26, "final-state_part_in_r²SCAN_eV": -1.87}], "in_r²SCAN": {"bader_charge_without_and_with_the_hole_e": [-0.31, -0.38], "species'_gain_of_bader_electrons_with_the_hole": 0.63, "moment_without_and_with_the_hole_muB": [0.57, 0.33], "correction_for_the_hole's_images_already_included_eV": 2.27}}, {"line": "Si 2p3/2", "atom": "Si3", "which_is": "surface Si bonded to 3 O, and to O of the species", "atoms_like_it_with_itself": 1, "bond_lengths_ang": {"O": [1.6, 1.63, 1.65], "species O": [1.67]}, "height_over_the_clean_face's_outermost_heavy_atom_ang": -1.5, "binding_energy_eV": {"r²SCAN": 108.13, "HSE06": 108.16, "PBEsol": 107.92}, "shifts": [{"from": "the substrate's own line", "eV": {"r²SCAN": 0.04, "HSE06": 0.06, "PBEsol": 0.08}, "initial-state_part_in_r²SCAN_eV": -0.03, "final-state_part_in_r²SCAN_eV": 0.07}], "in_r²SCAN": {"bader_charge_without_and_with_the_hole_e": [3.2, 3.43], "correction_for_the_hole's_images_already_included_eV": 2.22}}, {"line": "C 1s", "atom": "C4", "which_is": "surface C bonded to 3 H, and to N of the species", "atoms_like_it_with_itself": 1, "bond_lengths_ang": {"H": [1.09, 1.1, 1.1], "species N": [1.44]}, "height_over_the_clean_face's_outermost_heavy_atom_ang": 0.5, "binding_energy_eV": {"r²SCAN": 291.06, "HSE06": 291.08, "PBEsol": 290.97}, "in_r²SCAN": {"bader_charge_without_and_with_the_hole_e": [0.35, -0.77], "correction_for_the_hole's_images_already_included_eV": 2.41}}], "agreement_of_the_functionals": {"shifts_whose_sign_they_agree_on": 3, "shifts_whose_sign_they_disagree_on": 0, "other_shifts_within_0.1_eV_of_zero_in_one_or_more": 1, "their_mean_span": "0.18 eV, or 24% of the shifts' mean size"}, "clean_face's_top_atoms'_binding_energies_in_r²SCAN_eV": ["C bonded to 3 H and Si, 0.7 Å deep: 289.31", "Si bonded to 3 O and C, 1.6 Å deep: 107.43", "O bonded to 2 Si, 1.6 Å deep: 537.11", "Si bonded to 2 O and 2 C, 1.8 Å deep: 106.66", "Si bonded to 4 O, 2.1 Å deep: 108.08"], "structure": {"about": "In Å, with z along the outward normal. The atoms with lines are numbered, and the rest of the species and the slab's nearest atoms follow.", "cell_ang": [[12.048, 0.0, 0.0], [-0.184, 12.041, 0.0], [0.0, 0.0, 22.0]], "atoms": ["O1 0.00 0.00 0.00", "N2 1.26 -0.50 -0.28", "Si3 -0.38 1.15 -1.15", "C4 1.67 -1.28 0.85", "H 2.62 -1.75 0.61", "H 1.79 -0.63 1.73", "H 0.93 -2.04 1.09", "O -1.97 1.42 -1.11", "O 0.46 2.47 -0.71", "O 0.06 0.66 -2.65", "H -1.89 -1.57 -0.31", "H -1.24 -1.24 -1.91", "Si 1.57 2.99 -1.77", "C -2.16 -1.32 -1.33", "Si -3.10 0.26 -1.47", "Si 1.57 0.58 -3.26", "O 2.36 1.66 -2.31", "O 2.05 -0.97 -3.41", "O 0.72 3.80 -2.89", "H -0.53 -3.78 0.42"]}, "run_times": ["the ground state of a slab in VASP, in PBEsol and then r²SCAN and then HSE06, with its answer to a field (115 atoms): 1,150 s on 16 vCPUs (AMD EPYC).", "a core hole of a slab in VASP, in PBEsol and then r²SCAN and then HSE06, 4 runs (115 atoms): 656 to 1,588 s each on 16 vCPUs (AMD EPYC)."]}